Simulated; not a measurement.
{"formula": "Sc2GaAl2", "space_group": "Amm2", "property": "orbital make-up of the electronic states", "method": {"name": "r²SCAN, with Löwdin's projections of the states", "program": "our DFT code", "known_error": "In our tests on 61 crystals, our DFT code and VASP agreed within 0.05 eV on a centre and 1 point on a share nine times in ten, but another choice of orbitals often changes a share by 10 to 60% of itself, and typically moves a centre by 0.1 eV, or by 0.3 for an early metal's d and 0.7 for a metal's p."}, "notes": ["Our DFT code projects the states on free atoms' orbitals, made orthogonal by Löwdin's method, and our own script averages over energy, so counts and shares are approximate.", "A shell's centre is the mean energy of the middle 80% of its filled states, over all its element's atoms, and its marks are the means around their 10% and 90% points. Its count includes its share of the bonds, so a formally empty shell has one too.", "Energies are from the Fermi level, and states are counted down to −17 eV. A shell may have gaps between its marks, so its centre is a mean and needn't be a level. Weight in a distant band can pull a mark far out, and the centre too.", "Densities of states are of both spins, and are converged to about 5%, except beside narrow peaks and in dips. Those at the Fermi level are averaged over about 0.1 eV, so beside a steep edge they take in its tail.", "The rest of the states lies in shells that aren't named, such as most elements' outer s, or in no orbital, as between the atoms. Most metals' empty p shells aren't projected on, so their neighbours' counts and shares take in part of that weight.", "The d shell of Sc is wide enough to take in part of the neighbours' states, so its weight in the filled states and at the Fermi level can be too high."], "structure": {"cell": {"a": 3.148, "b": 4.28, "c": 13.643}, "sites": [["Sc", "2a", 0, 0, 0], ["Sc", "2a", 0, 0, 0.2294], ["Ga", "2b", 0.5, 0, 0.4165], ["Al", "2b", 0.5, 0, 0.6153], ["Al", "2b", 0.5, 0, 0.815]], "relaxed_in": "r²SCAN", "starting_structure": "a calculated one from the Alexandria database"}, "values": {"filled_shells": {"Sc 3d": {"electrons_per_atom": 2.0, "centre_eV": -1.61, "lower_mark_eV": -5.0, "upper_mark_eV": -0.2}, "Ga 4s": {"electrons_per_atom": 1.1, "centre_eV": -6.96, "lower_mark_eV": -9.2, "upper_mark_eV": -2.8}, "Ga 4p": {"electrons_per_atom": 2.4, "centre_eV": -3.11, "lower_mark_eV": -6.8, "upper_mark_eV": -0.8}, "Al 3p": {"electrons_per_atom": 2.3, "centre_eV": -2.83, "lower_mark_eV": -6.8, "upper_mark_eV": -0.7}}, "states_at_the_fermi_level_per_eV_per_atom": 0.54, "mean_states_per_eV_per_atom_in_ranges_from_the_fermi_level": {"−1.5 to 0 eV": 0.57, "−0.3 to 0 eV": 0.59, "0 to 0.3 eV": 0.36, "0 to 1.5 eV": 0.52}, "shares_at_the_fermi_level_percent": {"Sc 3d": 70, "Al 3p": 15, "Ga 4p": 8, "Ga 4s": 1, "the rest": 6}, "states_at_the_fermi_level_per_eV_per_atom_of_its_element": {"Sc 3d": 0.95, "Ga 4s": 0.019, "Ga 4p": 0.22, "Al 3p": 0.2}}, "ground_state": {"method": "r²SCAN", "program": "our DFT code", "energy_above_hull_meV_per_atom": 38, "magnetic_order": "none"}, "notes_on_the_results": {"notes": ["Within 1.5 eV of the Fermi level the density of states, per eV and atom and averaged over about 0.1 eV, is highest (0.74) at +1.00 eV. Within 1.5 eV of the Fermi level it is lowest (0.23) at +0.30 eV."]}, "run_times": {"this_property": ["Our DFT code, r²SCAN single point with density of states (5 atoms, 891 k-points, 5,376-point k-mesh for the density of states): 22 s on 16 vCPUs (AMD EPYC)."]}}